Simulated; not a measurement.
{"material": "amorphous Ge₅₀Se₃₀Te₂₀", "nominal_atomic_percent": {"Ge": 50.0, "Se": 30.0, "Te": 20.0}, "how_its_cells_were_made": "A learned potential (a NEP) cooled 6 melts of about 100 atoms (starting temperature 1200 K) at 0.7 K/ps, under 0.3 GPa, and another, PET-MAD, annealed them. VASP, in r²SCAN+rVV10 without spin, then relaxed each glass's atoms and volume at 0 K. The melts were cooled under a load, which was chosen to bring six trial glasses near their measured densities. So fast a quench leaves more disorder than a real glass has, and the composition may really crystallise or unmix.", "cell": "Number 3 of 6. One cell's values scatter about the glass's.", "atoms_in_the_cell": {"Ge": 50, "Se": 30, "Te": 20}, "structure": {"method": "A learned potential's quench, last relaxed in r²SCAN+rVV10 by our DFT code.", "cubic_cell_side_angstrom": 14.08, "positions_angstrom": {"Ge": [[13.04, 13.16, 6.32], [8.79, 13.72, 12.21], [10.61, 4.63, 0.62], [10.0, 7.08, 8.51], [10.97, 13.12, 2.8], [2.2, 5.43, 8.37], [10.38, 10.9, 1.39], [2.79, 13.02, 12.79], [7.47, 11.47, 7.19], [0.18, 11.06, 3.84], [10.7, 1.43, 6.0], [13.91, 8.52, 0.7], [4.89, 2.33, 4.16], [3.83, 6.89, 9.45], [9.64, 9.69, 12.24], [4.6, 0.44, 7.86], [2.49, 3.27, 9.44], [5.28, 13.93, 1.58], [10.17, 5.35, 6.63], [7.48, 6.03, 12.76], [0.44, 5.9, 11.48], [6.58, 12.88, 10.01], [7.47, 9.89, 10.99], [7.68, 8.62, 1.74], [7.51, 11.59, 4.24], [6.34, 5.68, 5.41], [0.76, 4.86, 0.52], [3.36, 3.29, 5.8], [1.02, 1.91, 8.0], [1.99, 8.41, 2.03], [0.56, 1.06, 1.2], [3.85, 4.02, 11.7], [4.2, 10.01, 2.38], [13.62, 8.13, 12.28], [12.75, 2.85, 4.15], [0.46, 3.28, 11.34], [0.59, 9.01, 8.39], [7.81, 8.14, 9.15], [6.28, 12.05, 12.42], [12.15, 3.2, 12.61], [3.19, 11.05, 9.88], [11.78, 0.9, 9.44], [10.6, 1.07, 1.43], [9.41, 8.53, 5.99], [5.14, 6.01, 1.67], [1.09, 13.87, 9.19], [12.09, 7.7, 4.2], [2.81, 12.48, 4.56], [6.33, 3.69, 1.36], [11.38, 8.3, 11.21]], "Se": [[12.23, 11.11, 5.28], [11.56, 8.91, 8.88], [0.14, 6.45, 9.08], [3.97, 10.34, 4.79], [8.85, 6.33, 4.86], [10.72, 13.65, 7.76], [9.74, 8.43, 0.17], [6.75, 0.94, 9.02], [13.35, 13.75, 10.72], [7.1, 8.99, 6.95], [2.13, 2.95, 13.13], [3.97, 2.09, 1.99], [8.33, 5.49, 1.1], [4.07, 10.81, 12.29], [5.49, 7.25, 3.67], [5.02, 0.13, 13.13], [13.25, 10.72, 1.42], [1.58, 1.67, 5.72], [3.32, 8.92, 8.37], [9.22, 9.85, 3.95], [10.62, 3.17, 2.71], [12.46, 1.11, 13.91], [2.6, 6.01, 1.95], [6.9, 3.61, 4.02], [3.05, 0.06, 10.49], [8.66, 11.54, 9.55], [0.56, 3.26, 2.4], [6.04, 3.88, 12.7], [4.56, 3.11, 7.85], [5.23, 11.77, 8.25]], "Te": [[2.99, 6.64, 11.99], [7.37, 11.41, 1.45], [9.02, 14.04, 4.35], [10.08, 1.89, 11.13], [5.38, 14.07, 5.14], [13.35, 0.08, 3.47], [0.46, 10.15, 10.88], [8.33, 1.31, 0.2], [2.95, 12.39, 1.77], [10.5, 5.84, 10.83], [12.75, 3.0, 8.27], [5.72, 7.84, 13.89], [12.52, 6.45, 1.76], [1.24, 11.92, 7.53], [12.62, 5.53, 5.74], [9.04, 3.12, 7.33], [2.51, 5.73, 5.8], [0.67, 8.42, 4.38], [6.29, 6.01, 9.5], [10.82, 12.01, 12.88]]}}, "density": {"method": "The volume that VASP's r²SCAN+rVV10 gave after the learned potential's quench.", "known_error": "It was about 4% under the measured density in 32 chalcogenide glasses and films.", "g_per_cm3": 5.09}, "thermal_conductivity": {"method": "Calculated by the harmonic theory of Allen and Feldman, in r²SCAN+rVV10 without spin, by our plane-wave PAW DFT code. That relaxed the cell's atoms again at its volume, to 0.003 eV/Å, and found its force constants by perturbation theory, at 300 eV and Γ. They were interpolated to 4×4×4 wavevectors. The long-ranged forces of the Born charges are left out in this cell, where the filled and empty levels at that k-point, which may be a defect's, lie within 0.5 eV, and the levels there are smeared by 0.05 eV. A mode's diffusivity sums its couplings to the others by the heat flux, and we gave that sum's delta function a Gaussian's standard deviation of 0.38 meV, which is four spacings of the lower half of the modes. The modes have Bose–Einstein statistics, and the structure is frozen at every temperature. Anharmonicity, the long free paths of sound waves, any electrons' heat and a film's interfaces are left out.", "known_error": "It usually reads low, and it failed its check on changes. For about 35 chalcogenide glasses and films at room temperature, it gave a median of about 0.75 of the measured value, and 0.6 to 1.15 for eight in ten. Most bulk selenides read about 0.7, as did Ge₂Sb₂Te₅, the best-measured film, while one laboratory's films and two Te-rich glasses mostly read high. It followed the changes among bulk Ge–Ga–Se glasses, but among like tellurides it did worse than assuming none. Other temperatures are unchecked, and many such glasses soften or crystallise below 600 K.", "at_300_k_w_per_m_k": 0.196, "along_x_y_and_z_at_300_k_w_per_m_k": [0.188, 0.205, 0.196], "by_temperature_w_per_m_k": {"100 K": 0.178, "150 K": 0.189, "200 K": 0.193, "250 K": 0.195, "300 K": 0.196, "400 K": 0.198, "500 K": 0.198, "600 K": 0.199}}, "run_times": ["r²SCAN+rVV10 relaxation, perturbation theory and Allen–Feldman sums in our DFT code (100 atoms): 882 s on 16 vCPUs (AMD EPYC)."]}